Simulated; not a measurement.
{"formula": "Rb(H2SeO3)(HSeO3)", "space_group": "P2_12_12_1", "property": "relaxed structure and formation energy", "method": {"name": "r²SCAN", "program": "dft", "known_error": "On oxides and halides in our tests, it missed measured formation enthalpies by 0.07 eV per atom and volumes by 1% on average. Its competing phases and elements may have used any of our builds. Put on one zero, their energies agreed within 0.13 meV per atom in nine of ten, but about one magnetic run in fifty ended in another state."}, "notes": ["A learned potential took the relaxation's first steps, and DFT finished it. No distortion of lower symmetry was looked for, except any that an order of spins or orbitals brings, so the crystal may be unstable against one.", "The hull is built from a list of measured and predicted phases of these elements, in the same method. Most of those were relaxed by a learned potential and then loosely by DFT, which in a few left the potential's cell as it was.", "The formation energy leaves out zero-point energy, which matters with so much hydrogen.", "A label such as H1 counts that element's sites, in the structure's order.", "The formation energy is relative to bcc Rb, H₂ molecules, trigonal Se and O₂ molecules.", "The gap in r²SCAN is typically 20 to 30% too narrow, by our tests."], "values": {"formation_energy_eV_per_atom": -1.097, "energy_above_hull_meV_per_atom": 0, "cohesive_energy_eV_per_atom": 3.58, "band_gap_eV": 4.62, "gap_is_direct": false, "least_direct_gap_eV": 4.68, "density_g_per_cm3": 3.42, "volume_Å3_per_atom": 13.84, "magnetic_order": "none", "dimensions_of_bonding": 3, "is_polar": false, "nearest_neighbours_Å": {"H–O": 1.01, "Se–O": 1.65, "Rb–O": 2.9}, "neighbours": {"Rb": "8 O at 2.90 to 3.19 Å [1 more O at 3.76 Å]", "H1, H2 and H3": "1 O at 1.01 to 1.03 Å, facing 1 O at 1.51 to 1.60 Å (O–H···O 171 to 176°)", "Se1 and Se2": "3 O at 1.65 to 1.78 Å [SeO₃ trigonal pyramid]", "O1 and O6": "1 H at 1.51 to 1.57 Å (bonded to another atom), 1 Se at 1.67 to 1.69 Å and 1 Rb at 2.98 to 3.01 Å", "O2 and O4": "1 H at 1.01 to 1.02 Å, 1 Se at 1.77 to 1.78 Å and 1 Rb at 2.90 to 3.02 Å", "O3": "1 H at 1.60 Å (bonded to another atom), 1 Se at 1.65 Å and 2 Rb at 2.96 and 3.13 Å", "O5": "1 H at 1.03 Å, 1 Se at 1.77 Å and 2 Rb at 3.14 and 3.19 Å"}, "lowest_mixture_of_other_formulas": [{"formula": "H2SeO3", "space_group": "P2_12_12_1", "share_of_atoms": 0.5, "formation_energy_eV_per_atom": -0.882, "structure_is_from": "the Materials Project"}, {"formula": "RbHSeO3", "space_group": "P-1", "share_of_atoms": 0.5, "formation_energy_eV_per_atom": -1.285, "structure_is_from": "Alexandria"}], "energy_above_that_mixture_meV_per_atom": -13}, "measured": ["Measured at an unlisted temperature: a = 5.899 Å, b = 6.243 Å and c = 17.909 Å (Kristallografiya 22, 69, 1977; COD 1530500). The relaxed volume is 0.7% larger. In the measured cell, the relaxed fractional coordinates put every atom within 0.09 Å of its measured place.", "Measured: optical gap 4.84 eV (single crystal, 293 K, optical absorption edge).", "Measured: volume 13.74 Å³/atom (diffraction)."], "structure": {"cell": {"a": 5.941, "b": 6.268, "c": 17.84}, "sites": [["Rb", "4a", 0.016, 0.0224, 0.3341], ["H", "4a", 0.0269, 0.2485, 0.7174], ["H", "4a", 0.1502, 0.0416, 0.1375], ["H", "4a", 0.2275, 0.7041, 0.5158], ["Se", "4a", 0.0215, 0.9171, 0.9945], ["Se", "4a", 0.0378, 0.4476, 0.8557], ["O", "4a", 0.0276, 0.4461, 0.4129], ["O", "4a", 0.055, 0.72, 0.8311], ["O", "4a", 0.1742, 0.3234, 0.7879], ["O", "4a", 0.2053, 0.5654, 0.5444], ["O", "4a", 0.2389, 0.9025, 0.6773], ["O", "4a", 0.2437, 0.0721, 0.9769]], "relaxed_in": "r²SCAN", "before_relaxation": {"source": "a measured one from the Crystallography Open Database", "space_group": "P2_12_12_1", "cell": {"a": 5.899, "b": 6.243, "c": 17.909}, "sites": [["Rb", "4a", 0.0121, 0.0163, 0.3322], ["H", "4a", 0.0215, 0.252, 0.7205], ["H", "4a", 0.1486, 0.0346, 0.1354], ["H", "4a", 0.232, 0.7093, 0.5114], ["Se", "4a", 0.0191, 0.9187, 0.9914], ["Se", "4a", 0.0337, 0.4536, 0.855], ["O", "4a", 0.027, 0.4393, 0.4147], ["O", "4a", 0.0588, 0.7203, 0.8285], ["O", "4a", 0.1729, 0.3248, 0.7889], ["O", "4a", 0.2067, 0.5674, 0.5417], ["O", "4a", 0.2417, 0.9059, 0.6752], ["O", "4a", 0.2425, 0.0708, 0.9733]]}}, "notes_on_the_results": {"notes": ["Learned potentials relaxed some other structures of this formula and put them higher, and DFT didn't calculate them, so one may still be lower. Of those with another symmetry than this one, the nearest is in space group P2_12_12, and is estimated to lie about 55 meV per atom higher.", "The relaxed crystal is itself among the listed phases, one from the Materials Project, and the Materials Project or the COD lists a sample in its space group.", "No moments survive from a start with parallel spins.", "The band gap is indirect, from the zone-boundary point k = (0, 0.5, 0) to Γ. The least direct gap lies at a point near k = (0, 0.44, 0). Here k is in the reciprocal axes of the conventional cell."]}, "run_times": {"relaxation_and_ground_state": ["The learned potential PET-MAD, first guess at the structure, which DFT may not use (48 atoms): 28 s on 4 vCPUs (AMD EPYC).", "r²SCAN single point, 2 runs (48 atoms): 21 s (72 k-points) and 45 s (18 k-points, spin-polarised) on 16 vCPUs (AMD EPYC).", "r²SCAN relaxation (48 atoms, 18 k-points, 7 steps): 54 s on 16 vCPUs (AMD EPYC).", "r²SCAN single point with band energies, 3 runs (48 atoms, 18 k-points): from 29 s (bands at 14 k-points) to 57 s (bands at 49 k-points) on 16 vCPUs, summing to 1.9 min.", "Together these used 65 vCPU-minutes."]}}